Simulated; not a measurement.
{"formula": "Mg(OH)2", "space_group": "P-3m1", "property": "the electronic and static permittivities, Born charges and optical vibrations at Γ", "method": {"name": "the dielectric response, starting from the crystal as relaxed in r²SCANh", "program": "our DFT code", "run_in": "r²SCANh", "as_run": ["Our DFT code calculated the response to a field and the vibrations at Γ by perturbation theory in r²SCANh, for the relaxed crystal."], "by_quantity": ["birefringence: r²SCANh, of the electrons alone, at long wavelengths; in size", "refractive index: r²SCANh, of the electrons alone, at long wavelengths"], "in_general": "Perturbation theory gives the electronic permittivity and, except in most magnets, the Born charges. Where it can't take the ground state's functional, another stands in. Harmonic vibrations give the ions' part. Against measurements, r²SCAN's electronic permittivity was typically 5% off (HSE06's 2%), at worst 31% high or 66% low, and the top frequency 3%. Across 120 crystals, r²SCAN's static permittivity was typically 4% off below 20, and 21% above. Our DFT code gives the electrons' response and force constants. A repeat uses VASP. Our own scripts take slopes where runs give only forces or Berry phases, impose symmetry and sum rules, find the modes, and apply Gonze and Lee's formulas."}, "notes": ["Our DFT code calculated the response to a field and the vibrations at Γ by perturbation theory in r²SCANh, for the relaxed crystal."], "values": {"electronic_permittivity": 2.45, "static_permittivity": 7.0, "refractive_index": 1.565, "birefringence": 0.009, "lowest_optical_vibration_at_Γ_in_cm⁻¹": 289, "highest_vibration_at_Γ_without_the_longitudinal_shift_in_cm⁻¹": 3889, "highest_vibration_at_Γ_with_the_longitudinal_shift_in_cm⁻¹": 3908}, "structure": {"cell": {"a": 3.135, "c": 4.676}, "sites": [["Mg", "1a", 0, 0, 0], ["O", "2d", "1/3", "2/3", 0.2215], ["H", "2d", "1/3", "2/3", 0.4261]], "relaxed_in": "r²SCANh", "starting_structure": "a measured one from the Crystallography Open Database"}, "notes_on_the_results": {"notes": ["Electronic permittivity ε∞, with the ions held: 2.44 in the plane of a and b and 2.47 along c, with a mean of 2.45. Well below the gap and above the vibrations, the mean gives a refractive index of 1.565, and the birefringence is 0.009, with the higher index for a field along c.", "Born charges in e, as means over directions: Mg +2.02, O −1.40, H +0.39.", "Static permittivity, with the ions free and the cell held: 8.48 in the plane of a and b and 3.90 along c, with a mean of 6.95. Of the 4.50 that the ions add to the mean, 2.59 comes from the vibration at 422 cm⁻¹ (kinetic energy 92% H), 1.43 from that at 378 cm⁻¹ (58% Mg and 37% O) and 0.47 from that at 494 cm⁻¹ (58% Mg and 40% O). The polar vibrations' mean frequency, weighted by what each adds and taken over inverse squares, is 412 cm⁻¹.", "Optical vibrations at Γ, without the longitudinal shift, in cm⁻¹: 289 (×2), 378* (×2), 422* (×2), 464, 494*, 840 (×2), 3849, 3889*. Those marked * are infrared-active. The lowest one's kinetic energy is 99% O, and the highest one's 94% H. With the field that a long polar wave brings, the highest frequency in any direction is 3908 cm⁻¹."]}, "run_times": {"this_calculation": ["Our DFT code, r²SCANh DFPT Γ-point phonons with their ground state (5 atoms, 288 k-points): 44 s on 16 vCPUs (Intel Xeon).", "Our DFT code, r²SCANh single point (5 atoms, 75 k-points): 3 s on 16 vCPUs (Intel Xeon).", "Our DFT code, r²SCANh DFPT permittivity and Born charges with their ground state (5 atoms, 75 k-points): 1.8 min on 16 vCPUs (Intel Xeon).", "Together these used 41 vCPU-minutes."]}}